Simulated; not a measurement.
{"formula": "CsCu2PdCl8", "space_group": "C2/m", "property": "magnetic ground state among collinear orders", "method": {"name": "r²SCAN+rVV10", "program": "dft", "known_error": "On oxides and halides that come out as metals without a U in our tests, it told rightly whether a magnet has a net moment or is an antiferromagnet in 25 of 44, and gave moments to 32 of 38 that have no magnetic order. Its competing phases and elements may have used any of our builds. Put on one zero, their energies agreed within 0.13 meV per atom in nine of ten, but about one magnetic run in fifty ended in another state."}, "notes": ["The moments are spins alone, and a site's is that within a sphere whose radius is about 0.4 of its atom's shortest bond.", "A label such as Cl2 counts that element's sites, in the structure's order.", "r²SCAN binds monovalent Cu in halides too weakly against divalent Cu and the metal, by 0.3 to 0.5 eV for each Cu atom in our tests against measurement. So it makes the real CuCl, CuBr and CuI unstable, and halides with less Cu too stable.", "Without a U, r²SCAN+rVV10 can turn an insulating oxide or halide with moments into a metal.", "r²SCAN+rVV10 can give a metal moments that are too large, or that the real one lacks, and can choose the wrong order."], "caution": "Some of these results are doubtful; see the notes after them.", "structure": {"cell": {"a": 9.694, "b": 6.963, "c": 9.747, "beta": 111.13}, "sites": [["Cs", "2a", 0, 0, 0], ["Cu", "4i", 0.2118, 0, 0.6952], ["Pd", "2d", 0, 0.5, 0.5], ["Cl", "4i", 0.2498, 0, 0.4855], ["Cl", "4i", 0.3244, 0, 0.9301], ["Cl", "8j", 0.0708, 0.2674, 0.6899]], "relaxed_in": "r²SCAN+rVV10", "starting_structure": "a calculated one from the Alexandria database"}, "values": {"magnetic_order": "antiferromagnetic", "kind_of_order_is_decided_in_this_method": false, "net_moment_μB_per_formula_unit": 0.0, "site_moments_μB": {"Cu": [0.38, -0.38], "Pd": [0.2, -0.2], "Cl2": [0.07, -0.07]}, "list_of_orders": [{"order": "parallel spins", "energy_meV_per_magnetic_atom": 0}, {"order": "the ground state's order (spins opposed in all of the Cu–Pd pairs at 3.91 Å, none of the Cu–Cu pairs at 4.48 Å, none at 5.40 Å and all at 6.53 Å)", "energy_meV_per_magnetic_atom": 0.4}, {"order": "spins opposed in all of the Cu–Cu pairs at 4.48 Å, half at 5.40 Å and none at 6.53 Å (0.1 μB on Pd)", "energy_meV_per_magnetic_atom": 8.4}]}, "ground_state": {"method": "r²SCAN+rVV10", "program": "dft", "energy_above_hull_meV_per_atom": 94}, "notes_on_the_results": {"notes": ["By their coarse meshes of k-points, the list's energies can be several meV off.", "The crystal's relaxation began in space group P-1 with 12 atoms in the primitive cell, and ended within 0.03 Å of the higher symmetry of space group C2/m.", "The magnetic order is undecided, since the lowest states are too close to rank with confidence. One of them has a net moment of 1.0 μB per formula unit, and the values are for another. Spins are opposed in all of the Cu–Pd pairs at 3.91 Å and in all at 4.14 Å. The spins form alternating (001) layers, 1.8 to 5.5 Å apart.", "This is the lowest state found from 20 collinear starts. The list's distances and energies, per Cu or Pd atom, are from rougher runs with fewer k-points, on the structure relaxed from parallel spins. With the two compared states relaxed and with the full k-points, this state lies 0.4 meV per Cu or Pd atom below parallel spins. The list leaves out further states, from +9.9 up."]}}